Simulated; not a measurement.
{"formula": "RbPt2Se3", "space_group": "R-3m", "property": "Seebeck coefficient against doping and temperature", "of": {"carriers": "electrons"}, "method": {"name": "Boltzmann equation at a constant relaxation time, on r²SCAN's bands with spin–orbit coupling and without rVV10", "program": "The DFT code and BoltzTraP2 26.3.1", "known_error": "In our tests on 18 doped crystals with gaps under 1 eV in r²SCAN, it missed 76 measured coefficients by 24 μV/K in the median, and nine in ten by under 100."}, "notes": ["BoltzTraP2 interpolated the bands from 142 k-points that symmetry leaves distinct, and misses further points near the edges by about 1 meV.", "Each mass is that of one parabolic band with as many electrons and the same conductivity or Seebeck coefficient. Those are of the electrons alone, and count the undoped crystal's own among them.", "The values without an axis are for grains of all orientations side by side.", "While one sign of carrier conducts, the coefficient depends on how the relaxation time changes with energy, and not on its length. The second set of values has scattering in proportion to the density of states, which in doped crystals missed measurements by more, nearly always falling short, and sometimes had the wrong sign.", "The highest power factor is sought among the dopings of 10¹⁷ to 10²¹ per cm³ that give the coefficient the carriers' own sign, and leave the Fermi level within 0.5 eV of the gap.", "Doping only moves the Fermi level in the static crystal's bands, which is crude at 10²¹ per cm³. Phonon drag and polarons are left out, and whether the crystal can be so doped or so heated isn't calculated.", "The remaining notes are on the crystal's structure and ground state.", "The gap in r²SCAN+rVV10 is typically 20 to 30% too narrow, by our tests.", "With spin–orbit coupling a gap in r²SCAN+rVV10 is usually too narrow, so it needn't be nearer the real one than the gap without."], "caution": "Some of these results are doubtful; see the notes after them.", "values": {"net_doping_per_cm3": [1e+18, 1e+19, 1e+20, 1e+21], "seebeck_coefficient_microvolt_per_K": {"300 K": [-483, -288, -118, -31], "600 K": [-578, -381, -194, -58], "900 K": [-554, -435, -244, -85]}, "seebeck_coefficient_with_scattering_by_density_of_states_microvolt_per_K": {"300 K": [-428, -236, -76, -1], "600 K": [-518, -321, -137, -11], "900 K": [-538, -372, -181, -28]}, "seebeck_coefficient_by_axis_microvolt_per_K": {"a": {"300 K": [-484, -289, -119, -31], "600 K": [-580, -383, -196, -60], "900 K": [-558, -437, -246, -89]}, "c": {"300 K": [-480, -285, -114, -26], "600 K": [-571, -374, -187, -46], "900 K": [-539, -424, -232, -66]}}, "conductivity_over_relaxation_time_1e18_per_ohm_m_s": {"300 K": [0.068, 0.68, 6.4, 44], "600 K": [0.061, 0.61, 5.8, 41], "900 K": [0.072, 0.54, 5.2, 38]}, "conductivity_over_relaxation_time_by_axis_1e18_per_ohm_m_s": {"a": {"300 K": [0.082, 0.82, 7.8, 55], "600 K": [0.075, 0.74, 7.1, 52], "900 K": [0.089, 0.66, 6.4, 48]}, "c": {"300 K": [0.04, 0.39, 3.6, 22], "600 K": [0.034, 0.34, 3.2, 20], "900 K": [0.039, 0.29, 2.7, 18]}}, "undoped_seebeck_coefficient_microvolt_per_K": {"600 K": -593, "900 K": -447}, "undoped_seebeck_coefficient_with_scattering_by_density_of_states_microvolt_per_K": {"600 K": -826, "900 K": -569}, "undoped_seebeck_coefficient_by_axis_microvolt_per_K": {"a": {"600 K": -616, "900 K": -452}, "c": {"600 K": -501, "900 K": -421}}, "undoped_conductivity_over_relaxation_time_1e18_per_ohm_m_s": {"600 K": 0.0009, "900 K": 0.039}, "undoped_conductivity_over_relaxation_time_by_axis_1e18_per_ohm_m_s": {"a": {"600 K": 0.0011, "900 K": 0.047}, "c": {"600 K": 0.00053, "900 K": 0.021}}, "undoped_carriers_of_each_sign_per_cm3": {"600 K": 1.2e+16, "900 K": 6e+17}, "fermi_level_above_the_conduction_band_bottom_eV": {"300 K": [-0.08, -0.02, 0.07, 0.3], "600 K": [-0.22, -0.1, 0.04, 0.29], "900 K": [-0.37, -0.2, -0.01, 0.27]}, "conductivity_mass_in_electron_masses": {"300 K": [0.41, 0.42, 0.44, 0.64], "600 K": [0.46, 0.46, 0.48, 0.68], "900 K": [0.52, 0.53, 0.55, 0.75]}, "seebeck_mass_in_electron_masses": {"300 K": [0.92, 0.93, 0.95, 1.0], "600 K": [0.96, 0.97, 0.98, 0.98], "900 K": [0.99, 0.99, 1.0, 1.0]}, "highest_power_factor_over_relaxation_time_1e10_W_per_m_K2_s": {"300 K": 9.0, "600 K": 24, "900 K": 37}, "doping_at_that_power_factor_per_cm3": {"300 K": 8e+19, "600 K": 2e+20, "900 K": 3e+20}, "seebeck_coefficient_at_that_power_factor_microvolt_per_K": {"300 K": -130, "600 K": -146, "900 K": -157}, "gap_of_these_bands_eV": 0.99}, "structure": {"cell": {"a": 7.387, "c": 19.98}, "sites": [["Rb", "6c", 0, 0, 0.1999], ["Pt", "3a", 0, 0, 0], ["Pt", "9e", 0.5, 0, 0], ["Se", "18h", 0.1626, 0.8374, 0.6038]], "relaxed_in": "r²SCAN+rVV10", "starting_structure": "a calculated one from the Materials Project"}, "ground_state": {"method": "r²SCAN+rVV10", "program": "dft", "energy_above_hull_meV_per_atom": 0, "magnetic_order": "none"}, "notes_on_the_results": {"notes": ["The undoped crystal's own electrons and holes change the coefficient by 10 μV/K or more up to 10¹⁸ per cm³ at 900 K, and the second set's often at heavier doping and lower temperature too. Those values hang on the gap, and on giving electrons and holes the same relaxation time. r²SCAN usually makes a gap too narrow. HSE06 gives these bands a gap of 1.53 eV.", "The bands have a gap of 0.99 eV, against a gap of 1.15 eV without spin–orbit coupling.", "Within 0.3 eV of their bottom, the conduction bands have minima at the zone-boundary point k = (0, 0.5, 1) (3 valleys). Here k is in the reciprocal axes of the conventional cell. Valleys with a barrier of under 15 meV between them count as one.", "The undoped values hang on the gap, and the coefficient above all on the assumption that electrons and holes have the same relaxation time. At 600 K they hold only for a perfect crystal, since a real one's defects can outnumber so few carriers. At 300 K the gap is too wide for the sums to give them."]}, "run_times": {"this_property": ["r²SCAN single point, 2 runs (12 atoms): 10 s (3×3×3 k-mesh) and 17 s (5×5×5 k-mesh) on 4 vCPUs (AMD EPYC).", "r²SCAN single point with band energies, 2 runs (12 atoms, 3×3×3 k-mesh): 14 s (bands at 16 k-points) and 21 s (bands at 40 k-points) on 4 vCPUs (AMD EPYC).", "r²SCAN+SOC single point with band energies, 3 runs (12 atoms, 3×3×3 k-mesh): from 14 s (bands at 19 k-points) to 41 s (bands at 92 k-points) on 16 vCPUs (AMD EPYC), summing to 83 s.", "BoltzTraP2, band interpolation and Boltzmann transport (12 atoms, 13 bands, 142 irreducible k-points): 4 s on 4 vCPUs (Intel Xeon).", "BoltzTraP2, band interpolation and search for valleys (12 atoms, 13 bands, 142 irreducible k-points): 2 s on 4 vCPUs (Intel Xeon).", "Together these used 27 vCPU-minutes."]}}